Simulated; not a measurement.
{"formula": "Rh2Ge", "space_group": "Fm-3m", "property": "orbital make-up of the electronic states", "method": {"name": "r²SCAN, with Löwdin's projections of the states", "program": "our DFT code", "known_error": "In our tests on 61 crystals, our DFT code and VASP agreed within 0.05 eV on a centre and 1 point on a share nine times in ten, but another choice of orbitals often changes a share by 10 to 60% of itself, and typically moves a centre by 0.1 eV, or by 0.3 for an early metal's d and 0.7 for a metal's p."}, "notes": ["Our DFT code projects the states on free atoms' orbitals, made orthogonal by Löwdin's method, and our own script averages over energy, so counts and shares are approximate.", "A shell's centre is the mean energy of the middle 80% of its filled states, over all its element's atoms, and its marks are the means around their 10% and 90% points. Its count includes its share of the bonds, so a formally empty shell has one too.", "Energies are from the Fermi level, and states are counted down to −12 eV, or −17 for Ge 4s and Ge 4p. A shell may have gaps between its marks, so its centre is a mean and needn't be a level. Weight in a distant band can pull a mark far out, and the centre too.", "Densities of states are of both spins, and are converged to about 5%, except beside narrow peaks and in dips. Those at the Fermi level are averaged over about 0.1 eV, so beside a steep edge they take in its tail.", "The rest of the states lies in shells that aren't named, such as most elements' outer s, or in no orbital, as between the atoms. Most metals' empty p shells aren't projected on, so their neighbours' counts and shares take in part of that weight."], "values": {"filled_shells": {"Rh 4d": {"electrons_per_atom": 8.4, "centre_eV": -2.23, "lower_mark_eV": -4.5, "upper_mark_eV": -0.6}, "Ge 4s": {"electrons_per_atom": 1.3, "centre_eV": -9.54, "lower_mark_eV": -10.2, "upper_mark_eV": -5.5}, "Ge 4p": {"electrons_per_atom": 2.6, "centre_eV": -4.02, "lower_mark_eV": -5.3, "upper_mark_eV": -1.7}}, "states_at_the_fermi_level_per_eV_per_atom": 0.59, "mean_states_per_eV_per_atom_in_ranges_from_the_fermi_level": {"−1.5 to 0 eV": 1.55, "−0.3 to 0 eV": 1.01, "0 to 0.3 eV": 0.52, "0 to 1.5 eV": 0.33}, "shares_at_the_fermi_level_percent": {"Rh 4d": 75, "Ge 4p": 11, "Ge 4s": 6, "the rest": 8}, "states_at_the_fermi_level_per_eV_per_atom_of_its_element": {"Rh 4d": 0.66, "Ge 4s": 0.11, "Ge 4p": 0.19}}, "structure": {"cell": {"a": 5.702}, "sites": [["Rh", "8c", 0.25, 0.25, 0.25], ["Ge", "4a", 0, 0, 0]], "relaxed_in": "r²SCAN", "starting_structure": "a calculated one from the Alexandria database"}, "ground_state": {"method": "r²SCAN", "program": "our DFT code", "energy_above_hull_meV_per_atom": 60, "magnetic_order": "none"}, "notes_on_the_results": {"notes": ["Within 1.5 eV of the Fermi level the density of states, per eV and atom and averaged over about 0.1 eV, is highest (2.19) at −1.25 eV. It stays above half of that from −1.78 to −0.18 eV, which reaches beyond those 1.5 eV. Within 1.5 eV of the Fermi level it is lowest (0.15) at +1.35 eV.", "The remaining notes are on the crystal's structure and ground state.", "The crystal lies 60 meV per atom above another structure of this formula, a measured one (COD 9009208) in space group Pnma."]}, "run_times": {"this_property": ["Our DFT code, r²SCAN single point with density of states (3 atoms, 11×11×11 k-mesh, 20×20×20 k-mesh for the density of states): 14 s on 4 vCPUs (Intel Xeon)."]}}